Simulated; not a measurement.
{"formula": "Gd2Be2GeSi", "space_group": "P-6m2", "property": "plasma frequency and Fermi velocity", "method": {"name": "r²SCAN", "program": "The DFT code and BoltzTraP2 26.3.1", "known_error": "In our tests on 28 metals, its plasma frequencies missed the measured ones by 13% in the median and were mostly too high, most of all in the magnets Fe and FeSn, at 1.7 and 2.6 times the measured."}, "notes": ["BoltzTraP2 interpolated the bands from 336 irreducible k-points. The sums over the Fermi surface are at 300 K, without spin–orbit coupling. The plasma frequency is Drude's, unscreened. All electrons are taken to have one mean free path λ, which isn't calculated. Correlations that make electrons heavier are left out.", "These are the figures of the magnetic order that is given, and can change much with that order.", "The remaining notes are on the crystal's structure and ground state.", "r²SCAN can choose the wrong magnetic order in a metal."], "structure": {"cell": {"a": 3.916, "c": 8.22}, "sites": [["Gd", "2g", 0, 0, 0.2472], ["Be", "1c", "1/3", "2/3", 0], ["Be", "1f", "2/3", "1/3", 0.5], ["Ge", "1d", "1/3", "2/3", 0.5], ["Si", "1e", "2/3", "1/3", 0]], "relaxed_in": "r²SCAN", "starting_structure": "a calculated one from the Open Quantum Materials Database"}, "values": {"plasma_frequency_eV": 3.77, "rms_fermi_velocity_1e5_m_per_s": 5.01, "resistivity_times_mean_free_path_1e-16_ohm_m2": 19.8, "lowest_plasma_frequency_eV": 3.23, "highest_plasma_frequency_eV": 4.01, "resistivity_times_mean_free_path_along_best_axis_1e-16_ohm_m2": 16.5, "resistivity_times_mean_free_path_along_worst_axis_1e-16_ohm_m2": 32.6, "spin_polarisation_of_current_percent": 44}, "ground_state": {"method": "r²SCAN", "program": "dft", "energy_above_hull_meV_per_atom": 0, "magnetic_order": "ferromagnetic"}, "notes_on_the_results": {"notes": ["The plasma frequency is 4.01 eV in the ab plane and 3.23 along c, with a root mean square of 3.77.", "The resistivity times λ is 16.5 × 10⁻¹⁶ Ω m² in the ab plane and 32.6 along c, with a harmonic mean of 19.8.", "The mean plasma frequency is 3.20 eV for the majority spin and 1.99 eV for the minority spin, which add in squares. In these sums the two spins have 0.12 and 0.27 states per eV and atom, with root-mean-square velocities of 7.74 and 3.17 × 10⁵ m/s. With one relaxation time, the current's spin polarisation is 44%, in favour of the majority spin."]}, "run_times": {"this_property": ["r²SCAN single point with band energies (6 atoms, 1,152 k-points, bands at 76 k-points, spin-polarised): 51 s on 4 vCPUs (Intel Xeon).", "r²SCAN single point with band energies, 4 runs (6 atoms, 1,152 k-points, spin-polarised): from 23 s (bands at 165 k-points) to 30 s (bands at 320 k-points) on 16 vCPUs (Intel Xeon), summing to 1.8 min.", "BoltzTraP2, band interpolation and Boltzmann transport, 3 runs (6 atoms, 8 bands): from 10 s (336 irreducible k-points) to 11 s (165 irreducible k-points) on 4 vCPUs (AMD EPYC), summing to 32 s.", "Together these used 34 vCPU-minutes."]}}